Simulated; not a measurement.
{"formula": "Li3MnBr6", "space_group": "P2_1/c", "property": "Bader charges", "method": {"name": "r²SCAN+U+rVV10 (U = 1.7 eV on Mn), with Bader's analysis of the density", "program": "our DFT code", "known_error": "In our tests on over 100 crystals, our DFT code's and VASP's mean charges of an element differed by 0.01 e in the median, and by about 0.3 e at most, in perchlorates, where our DFT code's match a calculation with all the electrons."}, "notes": ["Sites are numbered by element in the order of the structure's list, and are given only where an element's atoms differ by 0.05 e or more.", "A Bader charge is not an oxidation state: in a salt it's usually smaller, and in an alloy it also counts how the atoms share the space.", "Our own script averages the atoms' charges, and gives any maximum of the density on a bond between two like atoms of a non-metal or metalloid to those atoms.", "The remaining notes are on the crystal's structure and ground state.", "In our tests on five chlorides and bromides, the gap in r²SCAN with a U was up to 1.5 eV too narrow.", "r²SCAN+U+rVV10 can choose the wrong magnetic order, or give one to a crystal that really has none."], "caution": "The crystal's structure or ground state is in some doubt; see the notes after the results.", "structure": {"cell": {"a": 6.5, "b": 7.207, "c": 11.665, "beta": 118.95}, "sites": [["Li", "2a", 0, 0, 0], ["Li", "4e", 0.1461, 0.1193, 0.6722], ["Mn", "2d", 0.5, 0, 0.5], ["Br", "4e", 0.1088, 0.0502, 0.2491], ["Br", "4e", 0.2468, 0.6758, 0.0692], ["Br", "4e", 0.4023, 0.2081, 0.0736]], "relaxed_in": "r²SCAN+U+rVV10 (U = 1.7 eV on Mn)", "starting_structure": "a calculated one from the Alexandria database"}, "values": {"mean_charges_e": {"Li": 0.91, "Mn": 1.44, "Br": -0.69}, "charges_of_unlike_sites_e": {"Br1": -0.8, "Br2": -0.66, "Br3": -0.61}, "mean_basin_volumes_Å3": {"Li": 4.0, "Mn": 10.9, "Br": 36.0}}, "ground_state": {"method": "r²SCAN+U+rVV10", "program": "our DFT code", "energy_above_hull_meV_per_atom": 77, "magnetic_order": "ferromagnetic", "kind_of_order_is_decided_in_this_method": false}, "notes_on_the_results": {"notes": ["The remaining notes are on the crystal's structure and ground state.", "The magnetic order is undecided, since the lowest states are too close to rank with confidence."]}, "run_times": {"this_property": ["Our DFT code, r²SCAN+U+rVV10 single point with Bader charges (20 atoms, 100 k-points, spin-polarised): 50 s on 16 vCPUs (Intel Xeon)."]}}